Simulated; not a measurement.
{"formula": "RbAuH", "space_group": "Cmmm", "property": "refractive index and optical absorption", "method": {"name": "r²SCAN+rVV10 by independent particles, moved to HSE06's gap, without excitons, local fields, phonons or spin–orbit coupling", "program": "dft", "known_error": "In our tests on 54 crystals with direct gaps over 1.2 eV, it missed the refractive index measured below the gap by 3% on average, while Abbe numbers were about a quarter too high, and absorption near the edge was often only half the measured."}, "notes": ["If p, d or f levels of Au form a band edge, spin–orbit coupling mixes them, which can brighten a weak or forbidden transition, though not one that parity forbids, and can shrink the spread between polarisations.", "Coordinates of k are in the reciprocal axes of the conventional cell."], "caution": "Some of these results are doubtful; see the notes after them.", "structure": {"cell": {"a": 8.377, "b": 8.582, "c": 3.934}, "sites": [["Rb", "4i", 0, 0.2074, 0], ["Au", "4h", 0.3434, 0, 0.5], ["H", "4h", 0.1429, 0, 0.5]], "relaxed_in": "r²SCAN+rVV10", "starting_structure": "a calculated one from the Alexandria database"}, "values": {"refractive_index_at_long_wavelengths": 2.26, "electronic_permittivity": 5.11, "refractive_index_at_589_nm": 2.46, "refractive_index_at_589_nm_by_polarisation": {"along a": 2.79, "along b": 2.2, "along c": 2.36}, "birefringence_at_long_wavelengths": 0.404, "birefringence_at_589_nm": 0.588, "abbe_number": null, "onset_of_direct_absorption_at_1_per_μm_eV": 1.66, "onset_above_band_gap_eV": 0.85, "onset_of_direct_absorption_at_10_per_μm_eV": 2.83, "direct_absorption_at_589_nm_per_μm": 2.6, "efficiency_of_an_ideal_solar_cell_0.5_μm_thick_by_direct_absorption_percent": 10.7}, "ground_state": {"method": "r²SCAN+rVV10", "program": "dft", "energy_above_hull_meV_per_atom": 42, "magnetic_order": "none"}, "notes_on_the_results": {"notes": ["Every transition is moved up by 0.34 eV, which makes the least direct gap 1.55 eV, as in HSE06. The band gap in HSE06 is 0.81 eV, and without phonons nothing is absorbed between the two.", "The transition across r²SCAN+rVV10's least direct gap, at a point near k = (0.41, 0.05, 0.5), is weak: its Kane energy 2|p|²/m is 0.27 eV, as a mean over polarisations (0.00 along a, 0.00 along b and 0.82 along c). The first transition at that point whose mean Kane energy is 1 eV or more lies 1.91 eV higher.", "Some polarisation reaches 1 per μm at 1.56 eV, and at 2.55 eV all of them do, a spread of 0.99 eV. By axis, it is first reached at 2.41 eV along a, 2.55 eV along b and 1.56 eV along c.", "Up to 9 eV, the mean ε₂, smoothed by 0.1 eV, has peaks of 8.4 at 3.8 eV and 6.8 at 4.9 eV.", "Light of 589 nm lies above the direct gap, so the index there is the real part of a complex one, which we haven't tested and which can change fast with the wavelength. The mean index rises by 0.1387 from 656 to 486 nm, for an Abbe number of 10.5, which doesn't count, since the crystal absorbs at or near those wavelengths.", "Sunlight (AM1.5G) offers 53.9 mA/cm² above the band gap of 0.81 eV, of which a film 500 nm thick on a mirror, with no reflection at its front, absorbs 23.0 by direct transitions. With only the radiative loss of a perfect absorber with that gap, a film's efficiency would be 10.7%. With so indirect a gap a real film also absorbs with a phonon's help, as silicon does, and could be far more efficient.", "Spin–orbit coupling, which is left out, widens the least direct gap by 0.07 eV, and may move the onsets by as much.", "The onsets share the error of HSE06's gap. In our tests on 27 semiconductors to which it gave under 1 eV, HSE06 missed the measured gap by 0.2 eV on average.", "The remaining notes are on the crystal's structure and ground state.", "The crystal's relaxation began in space group P2/m with 6 atoms in the primitive cell, and ended within 0.03 Å of the higher symmetry of space group Cmmm.", "In r²SCAN+rVV10, a gap as narrow as this crystal's is often half the real one, or less."]}, "run_times": {"this_property": ["HSE06 single point with band energies (6 atoms, 128 k-points, bands at 4 k-points): 11 s on 16 vCPUs (AMD EPYC).", "r²SCAN+rVV10 single point with independent-particle optics (6 atoms, 216 k-points, 56 bands, k·p interpolation between the k-points): 40 s on 4 vCPUs (Intel Xeon).", "r²SCAN+rVV10 single point with independent-particle optics (6 atoms, 216 k-points, 1 k-point for the optics, 10 empty bands): 17 s on 4 vCPUs (Intel Xeon).", "Together these used 6.7 vCPU-minutes."]}}